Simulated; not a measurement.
{"formula": "Y3Rh2PdIn3", "space_group": "P-62m", "property": "relaxed structure and formation energy", "method": {"name": "r²SCAN", "program": "dft", "known_error": "On alloys and other crystals with few anions or none in our tests, it missed measured formation enthalpies by 0.05 eV per atom and volumes by 1.5% on average. Its competing phases and elements may have used any of our builds. Put on one zero, their energies agreed within 0.13 meV per atom in nine of ten, but about one magnetic run in fifty ended in another state."}, "notes": ["A learned potential took the relaxation's first steps, and DFT finished it. No distortion of lower symmetry was looked for, except any that an order of spins or orbitals brings, so the crystal may be unstable against one.", "The hull is built from a list of measured and predicted phases of these elements, in the same method. Most of those were relaxed by a learned potential and then loosely by DFT, which in a few left the potential's cell as it was.", "In our tests the cohesive energies of 22 transition metals missed by 0.4 eV per atom on average, and a compound carries its elements' errors in proportion.", "The states at the Fermi level are averaged over about 0.1 eV.", "Our list of phases has no other structure of this formula, so none was compared."], "structure": {"cell": {"a": 7.537, "c": 3.898}, "sites": [["Y", "3f", 0.411, 0, 0], ["Rh", "2d", "1/3", "2/3", 0.5], ["Pd", "1a", 0, 0, 0], ["In", "3g", 0.7418, 0, 0.5]], "relaxed_in": "r²SCAN", "before_relaxation": {"source": "a calculated one from the Open Quantum Materials Database", "space_group": "P-62m", "cell": {"a": 7.607, "c": 3.898}, "sites": [["Y", "3f", 0.41, 0, 0], ["Rh", "2d", "1/3", "2/3", 0.5], ["Pd", "1a", 0, 0, 0], ["In", "3g", 0.7394, 0, 0.5]]}}, "values": {"formation_energy_eV_per_atom": -0.854, "energy_above_hull_meV_per_atom": 6, "cohesive_energy_eV_per_atom": 4.69, "band_gap_eV": 0.0, "states_at_fermi_level_per_eV_per_atom": 0.57, "unenhanced_sommerfeld_coefficient_mJ_per_K2_per_mol_of_atoms": 1.35, "density_g_per_cm3": 8.0, "volume_Å3_per_atom": 21.31, "magnetic_order": "none", "dimensions_of_bonding": 3, "is_polar": false, "nearest_neighbours_Å": {"Pd–In": 2.75, "Rh–In": 2.84, "Y–Rh": 3.0}, "neighbours": {"Y": "4 Rh at 3.00 Å, 1 Pd at 3.10 Å and 6 In (2 at 3.16 and 4 at 3.34 Å)", "Rh": "3 In at 2.84 Å and 6 Y at 3.00 Å", "Pd": "6 In at 2.75 Å and 3 Y at 3.10 Å", "In": "2 Pd at 2.75 Å, 2 Rh at 2.84 Å, 6 Y (2 at 3.16 and 4 at 3.34 Å) and 2 In at 3.37 Å"}, "shortest_distances_of_other_pairs_Å": {"Y–Y": 3.9, "Rh–Rh": 3.9, "Pd–Pd": 3.9}, "lowest_mixture_of_other_formulas": [{"formula": "YRhIn", "space_group": "Pnma", "share_of_atoms": 0.667, "formation_energy_eV_per_atom": -0.839, "structure_is_by_analogy": true}, {"formula": "YPdIn", "space_group": "P-62m", "share_of_atoms": 0.333, "formation_energy_eV_per_atom": -0.903, "structure_is_from": "the Materials Project"}], "energy_above_that_mixture_meV_per_atom": 6}, "notes_on_the_results": {"notes": ["The formation energy is relative to hcp Y (ferromagnetic in r²SCAN, unlike the real metal; the moments lower that metal by about 40 meV per Y atom), fcc Rh, fcc Pd (ferromagnetic in r²SCAN, unlike the real metal; the moments lower that metal by about 10 meV per Pd atom) and tetragonal In.", "No lower state came from starting with parallel or opposed spins."]}, "run_times": {"relaxation_and_ground_state": ["The learned potential PET-MAD, first guess at the structure, which DFT may not use (9 atoms): 10 s on 4 vCPUs (AMD EPYC).", "r²SCAN single point, 11 runs: from 11 s (9 atoms, 250 k-points, light settings) to 47 s (18 atoms, 5×5×5 k-mesh, spin-polarised, light settings) on 4 vCPUs (AMD EPYC), summing to 4.2 min.", "r²SCAN single point (18 atoms, 162 k-points, spin-polarised, light settings): 36 s on 16 vCPUs (AMD EPYC).", "r²SCAN relaxation (9 atoms, 250 k-points, 6 steps): 38 s on 4 vCPUs (AMD EPYC).", "r²SCAN relaxation (9 atoms, 637 k-points, 5 steps): 9 s on 16 vCPUs (AMD EPYC).", "r²SCAN single point with band energies (9 atoms, 270 k-points, bands at 128 k-points): 9 s on 16 vCPUs (AMD EPYC).", "Together these used 34 vCPU-minutes."]}}